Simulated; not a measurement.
{"material": "amorphous Y₂O₃", "defect": "interstitial C", "method": "These results are calculated by density functional theory, in the hybrid HSE06 unless a key names another functional. The film is modelled by 6 periodic cells, with no surface, which were chosen from 12 for a low energy and a wide gap. First the learned potential PET-MAD-S 1.6 quenched them from the melt at about 600 K/ps, with springs to keep hot anions from pairing. r²SCAN then aged each by keeping whichever of over 100 local disturbances lowered it, and r²SCAN+rVV10 relaxed it to zero stress. Plain r²SCAN then relaxed its atoms once more. Each site is a random hollow of a cell. The film only relaxes about the defect, and isn't melted or annealed with it, so an impurity that was there during growth may be bonded otherwise. The search can move the defect by a bond or more, and to another place at each charge. Our plane-wave PAW DFT code relaxed each charge at fixed volume and spin, first in r²SCAN (500 eV) from distorted starts and from the neighbouring charges' structures, and then in HSE06 (450 eV) from the best of those, at the k-point (¼, ¼, ¼), with Γ too for the band edges. Spin–orbit coupling and zero-point motion are left out. Charged cells have Kumagai and Oba's correction, and vertical levels that of Gake et al., both in our own code, with the film's dielectric constants from perturbation theory in r²SCAN, at Γ in one to three of its cells.", "known_error": "In our tests, mostly on vacancies, H and main-group guests in oxides and nitrides, a site's thermodynamic level in HSE06 moved by 0.05 eV in VASP at the same structures (root mean square), by 0.2 in a cell four times as large, and by 0.2 with 60% more starts, which moved a mean of six sites by 0.1. Most hardly moved, and a few by 1 eV or more. Those starts moved HSE06's vertical levels by 0.4 eV, and formation energies in both HSE06 and r²SCAN by 0.2, apart from two sites in Si₃N₄. Where we compared them, HSE06's gaps of such cells lay from about 1.5 eV under measured ones (SiO₂ and AlN) to about 1 over (Nb₂O₅), so whether a level near an edge is in a real film's gap isn't settled.", "check_against_measurements": "In HSE06, eleven vertical levels in amorphous oxides were 0.9 eV from measured absorption, photoemission and detrapping energies (root mean square), which misses our bar of 0.6, though an absorption also has the attraction that these leave out. The error in a change was 1.2 eV, against 2.1 for predicting none. HSE06's thermodynamic levels in two silicate glasses failed against redox potentials in melts: under 80% of pairs were in order, and changes were worse than predicting none. A melt compensates each charge and these cells don't, and the errors follow the defect's charge, by about 1 eV for each unit.", "definitions": "A level is the Fermi level at which two relaxed charges are equal in energy, whatever barrier lies between them. A vertical level keeps the atoms of its first charge, and has no attraction between electron and hole. Each method's edges are its own highest filled and lowest empty levels of the same cell with nothing added. They can be tail states, and they and the film's own traps can lie on the miscoordinated atoms that a fast quench leaves. U is the level at which a charge gains an electron less that at which it loses one. It is given only at sites where every carrier is on or beside the defect, and the spin on the C changes in both steps with no bond between anions made or broken, so its mean needn't be the difference of the mean levels. A carrier counts as spread if under about half of it lies in a sphere of 15 atoms' volume. So small a cell can't hold a shallow, hydrogen-like state. A state with no unpaired electron is spin-restricted. Each method has its own state of each charge, which is the lowest that it found, except that one with a spread carrier has to be 0.7 eV lower to count, and one with a carrier trapped elsewhere 0.5 eV. Charges that weren't tried can be lower, as the film itself can trap further carriers. A bond is any contact within 0.45 Å of the covalent radii's sum that no third atom bridges at over 80°. Formation energies have the Fermi level at the method's own valence edge, and exchange atoms with graphite. They leave out what the glass itself gained, where undoing the defect shows a gain. If the C held all the change, its formal valence would be the charge. An atom's spin or share is that in its Voronoi cell.", "charges_tried": ["+4", "+3", "+2", "+1", "0", "−1", "−2", "−3", "−4"], "site": "2 of 6", "place_angstrom": [10.36, 11.48, 5.22], "the_host_cells_atoms_by_number_of_bonds_in_r2scan": {"O": {"3": 4, "4": 47, "5": 11, "6": 1}, "Y": {"5": 3, "6": 27, "7": 12}}, "structure_before_relaxing_made_from_the_r2scan_host": {"lattice_angstrom": [[11.455, 0.092, 0.089], [0.092, 11.572, -0.126], [0.09, -0.124, 11.455]], "positions_angstrom": {"O1": [4.15, 7.59, 1.45], "O2": [3.32, 0.15, 6.39], "O3": [8.5, 4.75, 6.51], "O4": [3.83, 10.41, 1.2], "O5": [8.92, -0.12, 9.25], "O6": [6.04, 8.79, 7.03], "O7": [9.26, 0.54, 0.74], "O8": [3.21, 8.21, 4.24], "O9": [7.37, 13.41, 3.68], "O10": [1.26, 9.61, 11.35], "O11": [6.5, 11.57, 6.21], "O12": [5.16, 11.05, 3.72], "O13": [8.3, 5.73, 9.24], "O14": [3.01, 2.7, 5.67], "O15": [9.29, 10.28, 6.3], "O16": [1.17, 6.9, 1.52], "O17": [6.45, 7.54, 3.89], "O18": [9.6, 9.3, 11.13], "O19": [0.4, 8.62, 5.49], "O20": [8.01, 2.88, 9.54], "O21": [9.29, 7.41, 6.0], "O22": [3.98, 9.68, 9.86], "O23": [5.86, 2.96, 6.08], "O24": [5.26, 3.22, 8.71], "O25": [3.63, 4.9, 2.21], "O26": [6.92, 2.19, 1.05], "O27": [11.32, 3.53, 6.54], "O28": [2.97, 9.13, 7.36], "O29": [8.6, 8.38, 8.49], "O30": [8.04, 9.95, 3.77], "O31": [5.69, 5.8, 7.68], "O32": [11.65, 6.33, 7.05], "O33": [6.07, 7.44, 9.97], "O34": [3.59, 5.32, 4.93], "O35": [9.76, 6.69, 3.42], "O36": [2.46, 3.6, 8.33], "O37": [0.7, 0.8, 0.2], "O38": [7.3, 8.3, 1.05], "O39": [4.67, 4.47, 11.12], "O40": [4.44, 2.32, 3.11], "O41": [-0.59, 4.27, 9.55], "O42": [10.25, 3.59, 0.99], "O43": [6.17, 0.18, 9.04], "O44": [7.22, 5.12, 11.94], "O45": [0.8, 5.19, 4.1], "O46": [1.7, 10.59, 3.31], "O47": [2.89, 6.92, 9.91], "O48": [2.9, 0.8, 9.14], "O49": [0.15, 7.43, 9.55], "O50": [6.61, 10.89, 0.46], "O51": [6.46, 4.93, 3.2], "O52": [9.55, 3.8, 3.85], "O53": [9.9, 0.8, 3.59], "O54": [0.5, 0.48, 5.97], "O55": [8.9, 1.73, 6.65], "O56": [0.16, 10.06, 8.44], "O57": [1.88, 4.11, 11.0], "O58": [9.65, 6.49, 0.62], "O59": [10.59, 9.57, 2.28], "O60": [4.03, 1.57, 0.29], "O61": [0.95, 2.18, 3.07], "O62": [2.92, 6.2, 7.37], "O63": [-0.2, 1.56, 8.88], "Y64": [9.75, 3.48, 7.99], "Y65": [6.03, 9.42, 4.78], "Y66": [4.6, 6.49, 3.45], "Y67": [7.4, 3.78, 4.8], "Y68": [0.33, 2.67, 10.79], "Y69": [7.76, 6.56, 2.3], "Y70": [6.23, 4.97, 9.73], "Y71": [1.9, -1.37, 5.56], "Y72": [1.86, 8.81, 9.34], "Y73": [5.47, 3.79, 1.54], "Y74": [1.27, 5.49, 8.82], "Y75": [7.63, 10.21, 7.83], "Y76": [5.14, 0.53, 1.92], "Y77": [10.67, 8.26, 7.6], "Y78": [8.28, 7.58, 10.51], "Y79": [7.5, 0.82, 10.76], "Y80": [4.35, 10.89, 8.0], "Y81": [6.79, 1.95, 7.79], "Y82": [10.51, 11.75, 7.42], "Y83": [4.1, 4.32, 6.89], "Y84": [-0.35, 5.28, 2.22], "Y85": [9.95, 8.81, 4.38], "Y86": [8.99, 4.65, -0.48], "Y87": [1.83, 1.78, 7.3], "Y88": [1.93, 6.74, 5.53], "Y89": [11.24, 8.05, 11.92], "Y90": [11.06, 2.31, 4.8], "Y91": [4.47, 7.55, 8.27], "Y92": [2.95, 5.94, 0.39], "Y93": [11.67, 0.2, 2.39], "Y94": [2.51, 8.91, 2.22], "Y95": [10.78, 11.05, 10.46], "Y96": [3.64, 2.83, 10.08], "Y97": [8.29, 11.86, 4.87], "Y98": [7.64, 6.74, 7.28], "Y99": [2.63, 3.6, 3.69], "Y100": [5.28, 8.99, 0.15], "Y101": [8.83, 2.24, 2.2], "Y102": [10.34, 5.51, 5.44], "Y103": [4.73, 1.3, 5.06], "Y104": [2.81, -0.21, 11.18], "Y105": [8.48, 10.14, 1.53], "C106": [10.36, 11.48, 5.22]}}, "gap_in_hse06_ev": 5.22, "gap_in_r2scan_ev": 4.22, "levels": [{"charges": "+4/+3", "above_valence_edge_in_hse06_ev": 3.3, "below_conduction_edge_in_hse06_ev": 1.93, "above_valence_edge_in_r2scan_ev": 2.33}, {"charges": "+3/+2", "above_valence_edge_in_hse06_ev": 1.74, "below_conduction_edge_in_hse06_ev": 3.49, "above_valence_edge_in_r2scan_ev": 1.09}, {"charges": "+2/+1", "above_valence_edge_in_hse06_ev": 3.61, "below_conduction_edge_in_hse06_ev": 1.61, "above_valence_edge_in_r2scan_ev": 2.73}, {"charges": "+1/0", "above_valence_edge_in_hse06_ev": 3.7, "below_conduction_edge_in_hse06_ev": 1.52, "above_valence_edge_in_r2scan_ev": 3.0, "notes_on_hse06": ["Here neither charge is the lowest anywhere in the gap."]}, {"charges": "0/−1", "above_valence_edge_in_hse06_ev": 2.9, "below_conduction_edge_in_hse06_ev": 2.33, "above_valence_edge_in_r2scan_ev": 2.1}, {"charges": "−1/−2", "above_valence_edge_in_hse06_ev": 3.42, "below_conduction_edge_in_hse06_ev": 1.8, "above_valence_edge_in_r2scan_ev": 2.68}, {"charges": "−2/−3", "above_valence_edge_in_hse06_ev": 4.26, "below_conduction_edge_in_hse06_ev": 0.96, "above_valence_edge_in_r2scan_ev": 3.24}, {"charges": "−3/−4", "above_valence_edge_in_hse06_ev": 3.47, "below_conduction_edge_in_hse06_ev": 1.76, "above_valence_edge_in_r2scan_ev": 2.69}, {"charges": "+4/+2", "above_valence_edge_in_hse06_ev": 2.52, "below_conduction_edge_in_hse06_ev": 2.71, "above_valence_edge_in_r2scan_ev": 1.71}, {"charges": "+1/−1", "above_valence_edge_in_hse06_ev": 3.3, "below_conduction_edge_in_hse06_ev": 1.92, "above_valence_edge_in_r2scan_ev": 2.55}, {"charges": "−2/−4", "above_valence_edge_in_hse06_ev": 3.87, "below_conduction_edge_in_hse06_ev": 1.36, "above_valence_edge_in_r2scan_ev": 2.97}, {"charges": "+2/−1", "above_valence_edge_in_hse06_ev": 3.4, "below_conduction_edge_in_hse06_ev": 1.82, "above_valence_edge_in_r2scan_ev": 2.61}], "vertical_levels": [{"from_charge": "+3", "to_charge": "+4", "above_valence_edge_in_hse06_ev": 0.87, "below_conduction_edge_in_hse06_ev": 4.35}, {"from_charge": "+3", "to_charge": "+2", "above_valence_edge_in_hse06_ev": 4.78, "below_conduction_edge_in_hse06_ev": 0.44}, {"from_charge": "+2", "to_charge": "+3", "above_valence_edge_in_hse06_ev": -0.27, "below_conduction_edge_in_hse06_ev": 5.49, "notes_on_hse06": ["Here it lies within the valence band."]}, {"from_charge": "+2", "to_charge": "+1", "above_valence_edge_in_hse06_ev": 5.05, "below_conduction_edge_in_hse06_ev": 0.17}, {"from_charge": "+1", "to_charge": "+2", "above_valence_edge_in_hse06_ev": 1.87, "below_conduction_edge_in_hse06_ev": 3.35}, {"from_charge": "+1", "to_charge": "0", "above_valence_edge_in_hse06_ev": 5.0, "below_conduction_edge_in_hse06_ev": 0.22}, {"from_charge": "0", "to_charge": "+1", "above_valence_edge_in_hse06_ev": 1.57, "below_conduction_edge_in_hse06_ev": 3.65}, {"from_charge": "0", "to_charge": "−1", "above_valence_edge_in_hse06_ev": 4.23, "below_conduction_edge_in_hse06_ev": 0.99}, {"from_charge": "−1", "to_charge": "0", "above_valence_edge_in_hse06_ev": 1.97, "below_conduction_edge_in_hse06_ev": 3.26}, {"from_charge": "−1", "to_charge": "−2", "above_valence_edge_in_hse06_ev": 4.72, "below_conduction_edge_in_hse06_ev": 0.5}, {"from_charge": "−2", "to_charge": "−1", "above_valence_edge_in_hse06_ev": 2.14, "below_conduction_edge_in_hse06_ev": 3.08}, {"from_charge": "−3", "to_charge": "−2", "above_valence_edge_in_hse06_ev": 1.82, "below_conduction_edge_in_hse06_ev": 3.41}, {"from_charge": "−3", "to_charge": "−4", "above_valence_edge_in_hse06_ev": 4.29, "below_conduction_edge_in_hse06_ev": 0.93}, {"from_charge": "−4", "to_charge": "−3", "above_valence_edge_in_hse06_ev": 2.57, "below_conduction_edge_in_hse06_ev": 2.65}], "u_by_charge_in_hse06_ev": {"+3": -1.56, "+2": 1.88, "+1": 0.09, "0": -0.8, "−1": 0.53, "−2": 0.84, "−3": -0.8}, "gained_by_the_glass_itself_in_r2scan_ev": 0.02, "states_in_hse06": [{"charge": "+4", "unpaired_electrons": 0, "lowest_of_the_charges_tried_at_fermi_levels": "below 2.52 eV", "formation_energy_in_r2scan_ev": -4.69, "correction_included_in_hse06_ev": 1.7, "bonds_of_the_added_C": "O at 1.27, O at 1.28, O at 1.29 Å", "unpaired_electrons_tried_in_either_method": [0], "starts": {"HSE06": 1, "r²SCAN": 13}, "largest_force_ev_per_angstrom": 0.024, "relaxed_positions_of_atoms_that_moved_over_0.15_angstrom": {"O2": [3.28, -0.01, 6.54], "O3": [8.34, 4.97, 6.28], "O5": [8.99, 0.04, 9.13], "O7": [9.42, 0.53, 0.79], "O8": [2.99, 8.09, 4.3], "O9": [7.31, 13.42, 3.39], "O10": [1.15, 9.75, 11.3], "O12": [4.97, 10.89, 3.88], "O13": [8.35, 5.7, 9.08], "O15": [9.41, 10.58, 6.19], "O19": [0.42, 8.38, 5.56], "O20": [8.14, 2.95, 9.3], "O21": [9.13, 7.68, 5.94], "O26": [7.39, 2.78, 0.6], "O27": [11.28, 2.67, 6.88], "O28": [3.09, 9.06, 7.53], "O32": [11.3, 5.95, 7.01], "O35": [9.78, 6.91, 3.32], "O37": [0.87, 0.97, 0.42], "O40": [4.4, 2.19, 3.21], "O42": [10.39, 3.64, 1.04], "O44": [7.33, 5.52, 11.7], "O45": [0.6, 4.66, 4.11], "O46": [1.57, 10.83, 3.59], "O48": [3.07, 0.82, 9.27], "O50": [6.64, 11.08, 0.56], "O52": [9.37, 3.98, 3.78], "O53": [10.04, 1.08, 3.61], "O54": [0.77, 0.25, 5.55], "O55": [8.76, 2.02, 6.41], "O56": [0.22, 10.0, 8.27], "O60": [4.24, 1.63, 0.42], "O61": [1.24, 1.45, 3.71], "O62": [2.74, 6.15, 7.37], "O63": [0.11, 1.17, 9.13], "Y64": [9.61, 3.96, 7.91], "Y65": [6.2, 9.42, 4.8], "Y67": [7.25, 3.76, 4.71], "Y71": [2.12, -1.84, 5.86], "Y73": [5.41, 3.6, 1.55], "Y75": [7.75, 10.27, 7.76], "Y76": [5.07, 0.36, 2.11], "Y80": [4.45, 10.88, 8.17], "Y82": [10.47, 12.16, 7.37], "Y84": [-0.38, 5.39, 2.08], "Y85": [9.98, 9.01, 4.41], "Y86": [8.92, 4.5, -0.45], "Y87": [1.89, 1.7, 7.47], "Y88": [1.72, 6.4, 5.54], "Y90": [10.92, 2.76, 4.8], "Y93": [11.31, 0.08, 2.1], "Y95": [10.86, 11.06, 10.26], "Y97": [8.3, 12.01, 4.77], "Y98": [7.53, 6.89, 7.27], "Y99": [2.75, 3.53, 3.79], "Y102": [9.98, 5.84, 5.2], "Y103": [4.66, 1.16, 5.22], "C106": [12.74, 12.0, 4.31]}}, {"charge": "+3", "unpaired_electrons": 1, "carriers": "on or beside the defect", "formation_energy_in_r2scan_ev": -2.36, "correction_included_in_hse06_ev": 1.01, "bonds_of_the_added_C": "O at 1.36, O at 1.37, O at 1.39 Å", "atoms_with_most_spin": [{"atom": "C106", "spin": 0.58}, {"atom": "O46", "spin": 0.1, "from_the_added_atom_angstrom": 1.4, "bonds": "C at 1.39, Y at 2.32, Y at 2.44, Y at 2.45 Å"}], "other_minima": [{"uncorrected_energy_over_this_in_hse06_ev": 0.28, "unpaired_electrons": 1}, {"uncorrected_energy_over_this_in_hse06_ev": 0.57, "unpaired_electrons": 1}], "unpaired_electrons_tried_in_either_method": [1], "starts": {"HSE06": 3, "r²SCAN": 25}, "largest_force_ev_per_angstrom": 0.039, "relaxed_positions_of_atoms_that_moved_over_0.15_angstrom": {"O2": [3.29, 0.04, 6.62], "O3": [8.36, 4.92, 6.3], "O5": [9.01, 0.01, 9.14], "O8": [3.01, 8.11, 4.31], "O9": [7.31, 13.39, 3.41], "O10": [1.17, 9.72, 11.28], "O12": [4.97, 10.89, 3.87], "O15": [9.39, 10.52, 6.21], "O19": [0.43, 8.41, 5.55], "O20": [8.1, 2.92, 9.33], "O21": [9.16, 7.62, 5.93], "O22": [3.95, 9.73, 10.0], "O26": [7.39, 2.78, 0.63], "O27": [11.25, 2.68, 6.87], "O28": [3.09, 9.08, 7.5], "O32": [11.37, 5.99, 7.0], "O35": [9.78, 6.86, 3.33], "O37": [0.8, 0.92, 0.39], "O42": [10.38, 3.64, 1.04], "O44": [7.32, 5.52, 11.72], "O45": [0.62, 4.67, 4.09], "O46": [1.56, 10.76, 3.53], "O48": [3.05, 0.83, 9.3], "O50": [6.64, 11.08, 0.56], "O52": [9.41, 3.9, 3.83], "O53": [10.0, 1.03, 3.62], "O54": [0.77, 0.34, 5.5], "O55": [8.72, 1.94, 6.5], "O56": [0.23, 10.03, 8.26], "O60": [4.21, 1.64, 0.43], "O61": [1.27, 1.48, 3.56], "O62": [2.77, 6.15, 7.36], "O63": [0.09, 1.19, 9.13], "Y64": [9.58, 3.86, 7.91], "Y65": [6.18, 9.42, 4.81], "Y67": [7.26, 3.73, 4.72], "Y71": [2.08, -1.74, 5.83], "Y73": [5.42, 3.63, 1.55], "Y76": [5.08, 0.38, 2.11], "Y80": [4.45, 10.89, 8.2], "Y82": [10.51, 12.09, 7.35], "Y84": [-0.36, 5.39, 2.07], "Y85": [9.99, 8.99, 4.41], "Y86": [8.91, 4.5, -0.44], "Y87": [1.87, 1.7, 7.46], "Y88": [1.76, 6.45, 5.54], "Y90": [11.04, 2.64, 4.77], "Y93": [11.37, 0.08, 2.21], "Y95": [10.88, 11.09, 10.31], "Y97": [8.29, 11.99, 4.79], "Y98": [7.55, 6.86, 7.27], "Y99": [2.75, 3.53, 3.76], "Y102": [10.02, 5.76, 5.22], "Y103": [4.6, 1.16, 5.21], "C106": [13.05, 12.05, 4.31]}}, {"charge": "+2", "unpaired_electrons": 0, "carriers": "on or beside the defect", "lowest_of_the_charges_tried_at_fermi_levels": "above 2.52 eV and below 3.40 eV", "formation_energy_in_r2scan_ev": -1.27, "correction_included_in_hse06_ev": 0.48, "bonds_of_the_added_C": "O at 1.29, O at 1.34, Y at 2.93 Å", "other_minima": [{"uncorrected_energy_over_this_in_hse06_ev": 0.06, "unpaired_electrons": 0}], "unpaired_electrons_tried_in_either_method": [0, 2], "starts": {"HSE06": 2, "r²SCAN": 41}, "largest_force_ev_per_angstrom": 0.01, "relaxed_positions_of_atoms_that_moved_over_0.15_angstrom": {"O6": [5.87, 8.99, 7.14], "O8": [3.21, 8.42, 4.24], "O25": [3.73, 4.99, 2.26], "O28": [2.82, 8.95, 7.27], "O32": [11.79, 6.39, 6.97], "O34": [3.5, 5.49, 4.99], "O45": [0.67, 4.35, 3.76], "O46": [1.74, 10.91, 3.22], "O53": [10.01, 0.94, 3.55], "O61": [1.49, 1.5, 3.15], "O62": [3.02, 6.16, 7.55], "Y88": [2.16, 7.1, 5.87], "Y90": [11.23, 2.47, 4.65], "Y93": [11.28, -0.02, 2.1], "Y99": [2.82, 3.73, 3.75], "C106": [13.74, 12.19, 3.6]}}, {"charge": "+1", "unpaired_electrons": 1, "carriers": "on or beside the defect", "formation_energy_in_r2scan_ev": 1.45, "correction_included_in_hse06_ev": 0.15, "bonds_of_the_added_C": "O at 1.35, O at 1.47, Y at 2.64, Y at 2.90 Å", "atoms_with_most_spin": [{"atom": "C106", "spin": 0.56}, {"atom": "O61", "spin": 0.12, "from_the_added_atom_angstrom": 1.4, "bonds": "C at 1.35, Y at 2.29, Y at 2.58, Y at 2.58 Å"}], "other_minima": [{"uncorrected_energy_over_this_in_hse06_ev": 0.66, "unpaired_electrons": 1}], "unpaired_electrons_tried_in_either_method": [1], "starts": {"HSE06": 3, "r²SCAN": 37}, "largest_force_ev_per_angstrom": 0.019, "relaxed_positions_of_atoms_that_moved_over_0.15_angstrom": {"O4": [3.74, 10.24, 1.12], "O6": [5.8, 9.08, 7.13], "O7": [9.21, 0.4, 0.82], "O10": [1.13, 9.6, 11.43], "O12": [5.01, 11.01, 3.83], "O20": [8.09, 2.77, 9.43], "O26": [7.34, 2.66, 0.73], "O28": [2.78, 8.96, 7.25], "O32": [11.79, 6.38, 6.98], "O34": [3.49, 5.47, 4.97], "O37": [0.48, 0.78, 0.05], "O40": [4.59, 2.37, 3.13], "O44": [7.16, 5.33, 11.86], "O45": [0.69, 4.38, 3.77], "O46": [1.81, 10.86, 3.17], "O50": [6.51, 10.99, 0.59], "O53": [10.06, 0.84, 3.57], "O61": [1.48, 1.56, 3.11], "O62": [3.02, 6.18, 7.54], "O63": [-0.18, 1.64, 8.69], "Y70": [6.12, 5.09, 9.75], "Y76": [4.77, 0.43, 2.03], "Y84": [-0.42, 5.19, 2.09], "Y86": [8.8, 4.42, -0.46], "Y88": [2.14, 7.11, 5.85], "Y90": [11.3, 2.38, 4.62], "Y93": [11.38, -0.09, 2.11], "Y95": [10.63, 10.94, 10.41], "Y98": [7.76, 6.57, 7.29], "Y99": [2.81, 3.68, 3.73], "Y102": [10.47, 5.43, 5.39], "Y104": [2.66, -0.14, 11.28], "Y105": [8.33, 10.1, 1.54], "C106": [13.76, 12.18, 2.62]}}, {"charge": "0", "unpaired_electrons": 0, "carriers": "on or beside the defect", "formation_energy_in_r2scan_ev": 4.45, "bonds_of_the_added_C": "O at 1.27, Y at 2.39, Y at 2.85, Y at 2.99 Å", "other_minima": [{"uncorrected_energy_over_this_in_hse06_ev": 0.17, "unpaired_electrons": 0}], "unpaired_electrons_tried_in_either_method": [0, 2], "starts": {"HSE06": 2, "r²SCAN": 37}, "largest_force_ev_per_angstrom": 0.008, "relaxed_positions_of_atoms_that_moved_over_0.15_angstrom": {"O1": [4.02, 7.82, 1.71], "O2": [3.11, 0.48, 6.97], "O4": [3.94, 10.78, 1.58], "O5": [8.77, -0.19, 9.19], "O6": [6.26, 8.49, 6.77], "O7": [9.11, 0.38, 0.78], "O8": [3.71, 8.12, 4.62], "O9": [7.44, 13.5, 3.55], "O10": [0.87, 9.73, 11.55], "O12": [3.9, 10.76, 4.5], "O13": [8.23, 5.89, 9.24], "O14": [2.89, 2.78, 5.73], "O15": [8.87, 9.68, 4.87], "O16": [0.98, 6.56, 1.34], "O17": [6.61, 7.74, 3.72], "O19": [0.85, 8.49, 5.8], "O21": [9.62, 7.26, 5.96], "O22": [3.56, 10.31, 10.43], "O24": [5.21, 3.08, 8.71], "O25": [3.79, 5.0, 2.22], "O27": [11.3, 3.35, 6.47], "O28": [3.21, 9.43, 7.78], "O29": [8.74, 8.44, 8.28], "O30": [6.81, 10.79, 3.24], "O31": [5.79, 5.8, 7.85], "O32": [11.77, 6.16, 7.15], "O33": [6.2, 8.71, 9.57], "O34": [3.85, 5.33, 5.05], "O35": [9.89, 6.45, 3.32], "O37": [0.42, 0.9, 0.51], "O38": [7.03, 8.24, 0.87], "O39": [4.73, 4.72, 11.04], "O40": [4.39, 2.21, 3.33], "O43": [6.04, 0.25, 9.06], "O44": [7.27, 4.94, 11.9], "O45": [0.97, 5.51, 4.25], "O46": [1.07, 10.03, 3.48], "O47": [3.55, 7.54, 10.29], "O48": [2.42, 1.22, 9.73], "O49": [0.43, 7.39, 9.68], "O50": [6.47, 10.97, 0.34], "O52": [9.66, 3.65, 3.9], "O58": [9.39, 6.69, 0.43], "O59": [10.1, 9.28, 2.3], "O60": [4.18, 1.93, 0.47], "O61": [0.93, 2.95, 3.05], "O62": [3.02, 6.28, 7.64], "O63": [-0.39, 1.53, 8.85], "Y64": [9.7, 3.33, 7.95], "Y65": [5.77, 9.42, 4.83], "Y66": [4.81, 6.52, 3.5], "Y70": [6.4, 4.67, 9.65], "Y71": [2.02, -1.24, 5.99], "Y72": [1.95, 8.99, 9.66], "Y73": [5.56, 3.88, 1.43], "Y75": [7.26, 10.05, 8.03], "Y76": [5.49, 0.71, 2.11], "Y77": [10.87, 8.17, 7.61], "Y78": [8.15, 7.81, 10.37], "Y80": [4.03, 11.36, 8.65], "Y81": [6.77, 1.83, 7.71], "Y82": [10.38, 11.65, 7.41], "Y84": [-0.1, 4.91, 2.34], "Y85": [10.65, 8.38, 4.27], "Y86": [9.11, 4.84, -0.53], "Y87": [1.57, 2.0, 7.4], "Y88": [2.14, 6.7, 5.7], "Y89": [11.15, 7.92, 11.96], "Y90": [11.18, 2.16, 4.66], "Y91": [4.63, 7.66, 8.25], "Y92": [3.0, 6.16, 0.51], "Y93": [11.21, -0.48, 2.23], "Y94": [3.04, 9.38, 2.92], "Y96": [3.59, 3.06, 10.2], "Y97": [8.12, 11.86, 4.74], "Y98": [7.79, 6.74, 7.15], "Y99": [2.82, 3.75, 3.77], "Y100": [5.0, 9.17, 0.1], "Y102": [10.5, 5.33, 5.48], "Y103": [4.42, 1.25, 5.3], "Y104": [2.69, 0.28, 11.81], "Y105": [8.1, 10.03, 1.5], "C106": [9.42, 9.99, 5.96]}}, {"charge": "−1", "unpaired_electrons": 1, "carriers": "on or beside the defect", "lowest_of_the_charges_tried_at_fermi_levels": "above 3.40 eV and below 3.42 eV", "formation_energy_in_r2scan_ev": 6.55, "correction_included_in_hse06_ev": -0.01, "bonds_of_the_added_C": "O at 1.36, Y at 2.28, Y at 2.71, Y at 2.93 Å", "atoms_with_most_spin": [{"atom": "C106", "spin": 0.6}, {"atom": "O15", "spin": 0.16, "from_the_added_atom_angstrom": 1.4, "bonds": "C at 1.36, Y at 2.26, Y at 2.29, Y at 2.58 Å"}], "other_minima": [{"uncorrected_energy_over_this_in_hse06_ev": 0.26, "unpaired_electrons": 1}], "unpaired_electrons_tried_in_either_method": [1, 3], "starts": {"HSE06": 3, "r²SCAN": 32}, "largest_force_ev_per_angstrom": 0.015, "relaxed_positions_of_atoms_that_moved_over_0.15_angstrom": {"O1": [4.02, 7.82, 1.67], "O2": [3.13, 0.46, 6.9], "O4": [3.99, 10.78, 1.51], "O6": [6.25, 8.49, 6.78], "O7": [9.13, 0.42, 0.74], "O8": [3.6, 8.13, 4.6], "O9": [7.45, 13.53, 3.54], "O10": [0.91, 9.74, 11.55], "O12": [4.02, 10.75, 4.44], "O13": [8.19, 5.88, 9.28], "O15": [8.48, 9.62, 5.01], "O16": [0.97, 6.54, 1.33], "O17": [6.57, 7.73, 3.69], "O19": [0.74, 8.54, 5.71], "O21": [9.56, 7.25, 6.02], "O22": [3.59, 10.29, 10.37], "O24": [5.19, 3.07, 8.69], "O25": [3.77, 5.01, 2.21], "O27": [11.31, 3.37, 6.47], "O28": [3.18, 9.41, 7.74], "O29": [8.74, 8.37, 8.36], "O30": [6.85, 10.83, 3.17], "O31": [5.77, 5.78, 7.86], "O32": [11.75, 6.21, 7.14], "O33": [6.2, 8.67, 9.57], "O34": [3.81, 5.35, 5.05], "O35": [9.84, 6.49, 3.37], "O37": [0.45, 0.91, 0.45], "O38": [7.04, 8.26, 0.89], "O39": [4.72, 4.7, 11.05], "O40": [4.41, 2.24, 3.29], "O44": [7.27, 4.94, 11.92], "O45": [0.97, 5.44, 4.26], "O46": [1.23, 10.32, 3.46], "O47": [3.52, 7.52, 10.26], "O48": [2.47, 1.19, 9.66], "O49": [0.42, 7.4, 9.69], "O50": [6.49, 10.98, 0.29], "O52": [9.67, 3.69, 3.89], "O58": [9.39, 6.69, 0.46], "O59": [10.13, 9.35, 2.33], "O60": [4.16, 1.93, 0.44], "O61": [0.92, 2.95, 3.01], "O62": [3.0, 6.3, 7.6], "O63": [-0.38, 1.54, 8.85], "Y64": [9.71, 3.3, 7.95], "Y66": [4.76, 6.55, 3.5], "Y70": [6.39, 4.64, 9.65], "Y71": [2.02, -1.23, 5.89], "Y72": [1.94, 8.99, 9.63], "Y75": [7.36, 10.04, 7.96], "Y76": [5.5, 0.71, 2.08], "Y77": [10.82, 8.19, 7.64], "Y78": [8.14, 7.8, 10.4], "Y80": [4.07, 11.32, 8.57], "Y81": [6.76, 1.84, 7.66], "Y82": [10.37, 11.6, 7.33], "Y84": [-0.14, 4.93, 2.37], "Y85": [10.37, 8.52, 4.41], "Y86": [9.1, 4.85, -0.53], "Y87": [1.59, 1.97, 7.39], "Y88": [2.09, 6.74, 5.67], "Y89": [11.16, 7.94, 11.99], "Y90": [11.19, 2.18, 4.66], "Y91": [4.62, 7.67, 8.23], "Y92": [2.98, 6.16, 0.49], "Y93": [11.26, -0.42, 2.22], "Y94": [3.09, 9.43, 2.88], "Y96": [3.58, 3.05, 10.17], "Y97": [8.16, 11.86, 4.73], "Y99": [2.79, 3.76, 3.77], "Y100": [5.02, 9.17, 0.07], "Y102": [10.48, 5.35, 5.49], "Y103": [4.46, 1.26, 5.26], "Y104": [2.7, 0.26, 11.74], "Y105": [8.13, 10.07, 1.47], "C106": [9.26, 10.09, 6.03]}}, {"charge": "−2", "unpaired_electrons": 0, "carriers": "on or beside the defect", "lowest_of_the_charges_tried_at_fermi_levels": "above 3.42 eV and below 3.87 eV", "formation_energy_in_r2scan_ev": 9.23, "correction_included_in_hse06_ev": 0.17, "bonds_of_the_added_C": "O at 1.46, Y at 2.19, Y at 2.36, Y at 2.39, Y at 2.43, Y at 2.87 Å", "unpaired_electrons_tried_in_either_method": [0, 2], "starts": {"HSE06": 1, "r²SCAN": 35}, "largest_force_ev_per_angstrom": 0.016, "relaxed_positions_of_atoms_that_moved_over_0.15_angstrom": {"O1": [4.04, 7.75, 1.59], "O2": [3.24, 0.21, 6.55], "O3": [8.61, 4.63, 6.56], "O4": [4.01, 10.6, 1.17], "O6": [5.66, 9.16, 7.14], "O8": [3.58, 8.27, 4.55], "O9": [7.51, 13.56, 3.61], "O10": [1.01, 9.67, 11.45], "O11": [6.43, 11.72, 6.03], "O12": [4.51, 10.92, 3.82], "O15": [8.16, 9.55, 5.44], "O16": [0.91, 6.42, 1.29], "O17": [6.56, 7.71, 3.8], "O19": [0.53, 8.49, 5.5], "O21": [9.49, 7.2, 6.05], "O22": [3.87, 9.78, 9.96], "O25": [3.77, 4.99, 2.25], "O27": [11.39, 3.38, 6.47], "O28": [2.81, 9.14, 7.49], "O29": [8.52, 8.33, 8.37], "O30": [7.14, 10.8, 3.09], "O32": [11.78, 6.27, 7.15], "O34": [3.75, 5.4, 4.99], "O35": [9.76, 6.49, 3.39], "O38": [7.18, 8.26, 0.96], "O43": [6.15, 0.28, 8.9], "O44": [7.2, 4.97, 11.92], "O45": [0.97, 5.41, 4.25], "O46": [1.45, 10.51, 3.4], "O48": [2.84, 0.9, 9.27], "O50": [6.56, 10.84, 0.18], "O52": [9.7, 3.71, 3.9], "O53": [10.02, 0.77, 3.43], "O58": [9.41, 6.58, 0.44], "O59": [10.26, 9.38, 2.32], "O60": [4.16, 1.67, 0.31], "O61": [0.91, 2.94, 2.99], "Y64": [9.84, 3.27, 7.99], "Y66": [4.75, 6.55, 3.49], "Y71": [1.8, -1.33, 5.79], "Y72": [1.82, 8.86, 9.5], "Y76": [5.4, 0.51, 2.02], "Y82": [10.41, 11.65, 7.3], "Y84": [-0.23, 4.9, 2.39], "Y85": [10.09, 8.56, 4.45], "Y88": [2.06, 6.8, 5.64], "Y89": [11.17, 7.89, 11.96], "Y90": [11.22, 2.19, 4.66], "Y93": [11.41, -0.37, 2.16], "Y94": [3.2, 9.48, 2.77], "Y97": [8.27, 11.84, 4.72], "Y98": [7.78, 6.57, 7.25], "Y99": [2.77, 3.77, 3.76], "Y102": [10.54, 5.36, 5.54], "Y104": [2.84, -0.03, 11.28], "Y105": [8.28, 10.11, 1.38], "C106": [9.32, 10.18, 6.09]}}, {"charge": "−3", "unpaired_electrons": 1, "carriers": "on or beside the defect", "formation_energy_in_r2scan_ev": 12.48, "correction_included_in_hse06_ev": 0.31, "bonds_of_the_added_C": "Y at 2.33, Y at 2.43, Y at 2.44, Y at 2.45, Y at 2.48 Å", "atoms_with_most_spin": [{"atom": "C106", "spin": 0.76}], "unpaired_electrons_tried_in_either_method": [1], "starts": {"HSE06": 1, "r²SCAN": 33}, "largest_force_ev_per_angstrom": 0.033, "relaxed_positions_of_atoms_that_moved_over_0.15_angstrom": {"O1": [4.2, 7.49, 1.65], "O2": [3.05, 0.45, 7.07], "O3": [8.51, 4.96, 6.0], "O4": [3.6, 10.24, 1.3], "O5": [8.34, 0.41, 9.03], "O6": [6.5, 8.66, 6.75], "O7": [8.78, 0.46, 0.66], "O8": [3.47, 8.12, 4.4], "O9": [7.35, 13.43, 3.09], "O10": [1.06, 9.57, 12.59], "O11": [6.02, 11.57, 6.72], "O12": [3.98, 11.02, 4.31], "O13": [8.93, 6.26, 8.92], "O14": [2.77, 2.74, 5.74], "O15": [9.16, 10.63, 6.18], "O16": [1.41, 6.88, 1.17], "O17": [6.41, 7.49, 4.17], "O18": [9.67, 9.26, 11.58], "O19": [0.44, 7.17, 4.2], "O20": [8.0, 3.58, 9.07], "O21": [9.41, 7.56, 5.91], "O22": [3.67, 9.63, 9.86], "O24": [5.23, 3.53, 8.67], "O25": [3.74, 4.71, 2.26], "O26": [7.58, 3.07, 0.55], "O27": [10.96, 2.89, 6.78], "O28": [3.81, 9.32, 7.08], "O29": [9.39, 9.22, 8.94], "O30": [6.6, 10.6, 3.51], "O31": [5.85, 5.99, 7.5], "O32": [11.43, 5.74, 7.07], "O33": [6.56, 8.91, 9.54], "O34": [3.42, 5.36, 5.05], "O35": [9.57, 6.41, 3.01], "O37": [0.18, 0.65, 0.4], "O38": [7.13, 8.32, 1.02], "O39": [5.03, 4.25, 11.31], "O40": [4.43, 2.12, 3.39], "O41": [-0.47, 3.95, 9.46], "O42": [10.53, 3.66, 0.87], "O43": [5.53, 1.04, 9.44], "O44": [7.53, 5.8, 11.41], "O45": [0.61, 4.38, 3.74], "O46": [1.05, 9.97, 3.77], "O47": [4.72, 6.83, 10.27], "O48": [2.46, 1.09, 9.98], "O49": [0.62, 7.17, 9.44], "O50": [6.28, 10.88, 0.61], "O53": [9.96, 1.06, 3.58], "O55": [8.34, 1.86, 6.18], "O56": [0.75, 9.81, 9.92], "O57": [2.09, 4.11, 10.94], "O58": [10.09, 6.5, 0.28], "O59": [9.54, 10.14, 3.25], "O60": [4.89, 1.68, 0.65], "O61": [1.27, 1.6, 3.18], "O62": [2.89, 6.55, 7.79], "O63": [-0.25, 1.05, 9.03], "Y64": [9.64, 4.33, 7.78], "Y65": [5.34, 9.41, 5.0], "Y66": [4.63, 6.33, 3.53], "Y67": [7.5, 3.45, 4.72], "Y68": [0.58, 2.39, 10.74], "Y69": [7.66, 6.54, 2.15], "Y71": [2.02, -1.04, 5.69], "Y72": [2.02, 8.62, 8.59], "Y73": [5.59, 3.39, 1.78], "Y74": [1.28, 5.18, 8.89], "Y76": [4.86, 0.13, 2.38], "Y77": [10.45, 7.63, 7.87], "Y78": [8.35, 7.81, 10.5], "Y79": [6.96, 0.96, 11.1], "Y80": [4.41, 11.12, 8.34], "Y82": [10.1, 12.41, 7.18], "Y84": [-0.16, 5.44, 1.81], "Y85": [10.65, 9.05, 4.79], "Y86": [9.12, 4.63, -0.57], "Y87": [1.49, 1.87, 7.49], "Y88": [2.0, 6.97, 5.69], "Y89": [11.55, 8.14, 11.47], "Y90": [11.21, 2.47, 4.61], "Y91": [5.0, 7.81, 8.27], "Y92": [3.37, 5.82, 0.39], "Y93": [11.53, -0.09, 2.6], "Y94": [2.34, 8.65, 2.44], "Y95": [10.28, 11.09, 10.31], "Y96": [3.98, 2.65, 10.21], "Y97": [8.29, 11.7, 4.45], "Y98": [7.36, 6.83, 6.03], "Y99": [2.62, 3.43, 3.67], "Y100": [5.12, 8.95, 0.09], "Y101": [9.07, 2.33, 1.98], "Y102": [10.39, 5.66, 4.88], "Y103": [4.43, 1.32, 5.47], "Y104": [2.12, -0.7, 11.28], "Y105": [8.12, 10.17, 1.6], "C106": [12.2, 8.92, 6.73]}}, {"charge": "−4", "unpaired_electrons": 0, "carriers": "on or beside the defect", "lowest_of_the_charges_tried_at_fermi_levels": "above 3.87 eV", "formation_energy_in_r2scan_ev": 15.17, "correction_included_in_hse06_ev": 0.84, "bonds_of_the_added_C": "Y at 2.25, Y at 2.35, Y at 2.37, Y at 2.39, Y at 2.46 Å", "unpaired_electrons_tried_in_either_method": [0], "starts": {"HSE06": 1, "r²SCAN": 38}, "largest_force_ev_per_angstrom": 0.019, "relaxed_positions_of_atoms_that_moved_over_0.15_angstrom": {"O1": [4.23, 7.47, 1.65], "O2": [3.02, 0.43, 7.1], "O3": [8.47, 4.94, 6.02], "O4": [3.63, 10.23, 1.3], "O5": [8.33, 0.41, 9.04], "O6": [6.5, 8.65, 6.76], "O7": [8.8, 0.47, 0.65], "O8": [3.46, 8.08, 4.39], "O9": [7.35, 13.41, 3.08], "O10": [1.08, 9.56, 12.59], "O11": [6.0, 11.57, 6.74], "O12": [3.98, 10.99, 4.32], "O13": [8.93, 6.26, 8.92], "O14": [2.73, 2.71, 5.73], "O15": [9.12, 10.61, 6.18], "O16": [1.46, 6.9, 1.14], "O17": [6.4, 7.47, 4.17], "O18": [9.69, 9.26, 11.57], "O19": [0.41, 7.09, 4.04], "O20": [8.01, 3.57, 9.09], "O21": [9.41, 7.53, 5.87], "O22": [3.69, 9.63, 9.86], "O24": [5.24, 3.53, 8.67], "O25": [3.74, 4.69, 2.25], "O26": [7.6, 3.07, 0.57], "O27": [10.93, 2.89, 6.79], "O28": [3.84, 9.33, 7.07], "O29": [9.37, 9.21, 8.94], "O30": [6.61, 10.58, 3.51], "O31": [5.86, 5.98, 7.5], "O32": [11.43, 5.71, 7.04], "O33": [6.56, 8.9, 9.54], "O34": [3.45, 5.29, 5.03], "O35": [9.5, 6.34, 3.0], "O37": [0.18, 0.65, 0.39], "O38": [7.15, 8.33, 1.0], "O39": [5.06, 4.24, 11.31], "O40": [4.43, 2.1, 3.4], "O41": [-0.45, 3.96, 9.47], "O42": [10.56, 3.69, 0.89], "O43": [5.53, 1.04, 9.45], "O44": [7.55, 5.8, 11.42], "O45": [0.6, 4.35, 3.76], "O46": [1.07, 9.95, 3.76], "O47": [4.75, 6.82, 10.27], "O48": [2.46, 1.1, 10.01], "O49": [0.62, 7.18, 9.4], "O50": [6.29, 10.88, 0.6], "O52": [9.49, 3.66, 3.82], "O53": [9.96, 1.05, 3.57], "O55": [8.33, 1.82, 6.18], "O56": [0.76, 9.82, 9.94], "O57": [2.12, 4.11, 10.93], "O58": [10.13, 6.52, 0.27], "O59": [9.56, 10.12, 3.24], "O60": [4.9, 1.67, 0.65], "O61": [1.28, 1.59, 3.15], "O62": [2.91, 6.51, 7.76], "O63": [-0.25, 1.06, 9.03], "Y64": [9.64, 4.34, 7.8], "Y65": [5.3, 9.39, 5.01], "Y66": [4.61, 6.3, 3.54], "Y67": [7.48, 3.42, 4.74], "Y68": [0.6, 2.4, 10.75], "Y69": [7.61, 6.55, 2.16], "Y71": [1.97, -1.1, 5.74], "Y72": [1.98, 8.65, 8.49], "Y73": [5.6, 3.38, 1.79], "Y74": [1.29, 5.2, 8.87], "Y76": [4.88, 0.12, 2.4], "Y77": [10.5, 7.69, 7.81], "Y78": [8.38, 7.81, 10.49], "Y79": [6.98, 0.97, 11.11], "Y80": [4.41, 11.12, 8.34], "Y82": [10.1, 12.37, 7.17], "Y84": [-0.14, 5.51, 1.86], "Y85": [10.7, 9.0, 4.77], "Y86": [9.15, 4.65, -0.54], "Y87": [1.47, 1.87, 7.49], "Y88": [1.91, 6.92, 5.65], "Y89": [11.58, 8.15, 11.43], "Y90": [11.23, 2.44, 4.62], "Y91": [4.97, 7.79, 8.27], "Y92": [3.4, 5.82, 0.37], "Y93": [11.53, -0.11, 2.6], "Y94": [2.37, 8.65, 2.44], "Y95": [10.3, 11.09, 10.3], "Y96": [3.99, 2.65, 10.21], "Y97": [8.3, 11.67, 4.44], "Y98": [7.36, 6.82, 6.04], "Y99": [2.63, 3.41, 3.67], "Y100": [5.14, 8.95, 0.07], "Y101": [9.09, 2.34, 1.99], "Y102": [10.35, 5.6, 4.88], "Y103": [4.39, 1.29, 5.49], "Y104": [2.14, -0.71, 11.28], "Y105": [8.15, 10.17, 1.59], "C106": [12.22, 8.87, 6.69]}}]}